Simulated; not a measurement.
{"formula": "Li3MnPtO6", "space_group": "C2", "property": "orbital make-up of the electronic states", "method": {"name": "r²SCAN, with Löwdin's projections of the states", "program": "our DFT code", "known_error": "In our tests on 61 crystals, our DFT code and VASP agreed within 0.05 eV on a centre and 1 point on a share nine times in ten, but another choice of orbitals often changes a share by 10 to 60% of itself, and typically moves a centre by 0.1 eV, or by 0.3 for an early metal's d and 0.7 for a metal's p."}, "notes": ["Our DFT code projects the states on free atoms' orbitals, made orthogonal by Löwdin's method, and our own script averages over energy, so counts and shares are approximate.", "A shell's centre is the mean energy of the middle 80% of its filled states, over all its element's atoms, and its marks are the means around their 10% and 90% points. Its count includes its share of the bonds, so a formally empty shell has one too.", "What a shell has below the lowest energy that is counted, as in the 2s bands of N, O and F, is left out, so its count can be short.", "Energies are from the valence-band top, and states are counted down to −12 eV. A shell may have gaps between its marks, so its centre is a mean and needn't be a level. Weight in a distant band can pull a mark far out, and the centre too.", "The shares of the highest filled and the lowest empty state are means over any states that are degenerate with them. Those within 0.3 eV can differ, since a flatter band nearby can outweigh that state.", "The rest of the states lies in shells that aren't named, such as most elements' outer s, or in no orbital, as between the atoms. Most metals' empty p shells aren't projected on, so their neighbours' counts and shares take in part of that weight.", "These states are calculated without spin–orbit coupling, which would split Pt 5d, and could mix or swap the make-up of the band edges.", "The remaining notes are on the crystal's structure and ground state.", "With spin–orbit coupling a gap in r²SCAN is usually too narrow, so it needn't be nearer the real one than the gap without.", "r²SCAN can choose the wrong magnetic order, or give one to a crystal that really has none."], "caution": "The crystal's structure or ground state is in some doubt; see the notes after the results.", "values": {"filled_shells": {"Mn 3d": {"electrons_per_atom": 4.8, "centre_eV": -3.24, "lower_mark_eV": -5.9, "upper_mark_eV": -0.8}, "Pt 5d": {"electrons_per_atom": 7.4, "centre_eV": -4.25, "lower_mark_eV": -6.5, "upper_mark_eV": -0.3}, "O 2p": {"electrons_per_atom": 5.0, "centre_eV": -3.06, "lower_mark_eV": -6.0, "upper_mark_eV": -0.8}}, "shares_within_0.3_eV_of_the_valence_band_top_percent": {"O 2p": 59, "Pt 5d": 33, "Mn 3d": 6, "the rest": 3}, "shares_within_0.3_eV_of_the_conduction_band_bottom_percent": {"O 2p": 65, "Pt 5d": 30, "Mn 3d": 3, "the rest": 2}, "shares_of_the_highest_filled_state_percent": {"O 2p": 61, "Pt 5d": 32, "Mn 3d": 6, "the rest": 2}, "shares_of_the_lowest_empty_state_percent": {"O 2p": 61, "Pt 5d": 32, "Mn 3d": 4, "the rest": 3}}, "structure": {"cell": {"a": 5.032, "b": 8.742, "c": 5.112, "beta": 109.42}, "sites": [["Li", "2a", 0, 0, 0], ["Li", "2a", 0, 0.3247, 0], ["Li", "2b", 0, 0.8357, 0.5], ["Mn", "2b", 0, 0.1824, 0.5], ["Pt", "2b", 0, 0.5149, 0.5], ["O", "4c", 0.2162, 0.3441, 0.7267], ["O", "4c", 0.2317, 0.1746, 0.2784], ["O", "4c", 0.2344, 0.0233, 0.7086]], "relaxed_in": "r²SCAN", "starting_structure": "a calculated one from the Open Quantum Materials Database"}, "ground_state": {"method": "r²SCAN", "program": "our DFT code", "energy_above_hull_meV_per_atom": 82, "magnetic_order": "antiferromagnetic"}, "notes_on_the_results": {"notes": ["The remaining notes are on the crystal's structure and ground state.", "Without a U, the gap in r²SCAN of a compound with moments on an open d shell can be several times too narrow."]}, "run_times": {"this_property": ["Our DFT code, r²SCAN single point with density of states (22 atoms, 150 k-points, 891-point k-mesh for the density of states, spin-polarised): 83 s on 16 vCPUs (Intel Xeon)."]}}